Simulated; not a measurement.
{"formula": "LaFeO3", "space_group": "Pnma", "property": "the gap in a hybrid made for molecules, with unscreened exchange at long range", "method": {"name": "a long-range corrected hybrid, starting from the crystal as relaxed in r²SCAN+U (U = 2.5 eV on Fe)", "program": "dft", "settings": {"hybrid": "CAM-B3LYP"}, "run_in": "CAM-B3LYP", "as_run": ["The DFT code calculated the crystal as relaxed in r²SCAN+U, with no atom moved and in its magnetic order, in CAM-B3LYP, which has 19% exact exchange at short range and 65% at long range, with parameters fitted to molecules."], "in_general": "CAM-B3LYP (Yanai et al., 2004) and LC-ωPBE (Vydrov and Scuseria, 2006) lack a crystal's screening. Spin–orbit coupling and zero-point motion are left out. Allowing for those, in our tests CAM-B3LYP's gaps were 1 to 3 eV too wide in semiconductors and main-group oxides, and LC-ωPBE's 4 to 5, reaching 5 and 7 with partly filled d shells. CAM-B3LYP was within about 1 eV in alkali halides and alkaline-earth fluorides. The DFT code gives the levels and the moments. Our own scripts find the band edges, taking levels between the k-mesh's points from a like hybrid of shorter range."}, "notes": ["The DFT code calculated the crystal as relaxed in r²SCAN+U, with no atom moved and in its magnetic order, in CAM-B3LYP, which has 19% exact exchange at short range and 65% at long range, with parameters fitted to molecules."], "values": {"band_gap_by_CAM-B3LYP_in_eV": 6.73}, "structure": {"cell": {"a": 5.588, "b": 7.869, "c": 5.557}, "sites": [["La", "4c", 0.0328, 0.25, 0.4928], ["Fe", "4a", 0, 0, 0], ["O", "4c", 0.4838, 0.25, 0.5769], ["O", "8d", 0.2154, 0.541, 0.716]], "relaxed_in": "r²SCAN+U (U = 2.5 eV on Fe)", "starting_structure": "a measured one from the Crystallography Open Database"}, "notes_on_the_results": {"notes": ["Band gap (CAM-B3LYP): 6.73 eV, direct, at the zone-boundary point k = (0, 0.5, 0.5). The conduction bands are as low at Γ, to within 0.01 eV. r²SCAN+U's own gap is 2.69 eV, and direct. Here k is in the reciprocal axes of the conventional cell.", "Moments in CAM-B3LYP: Fe 3.99 (3.93 before) μB, with a net moment of 0.00 μB per formula unit."]}, "run_times": {"this_calculation": ["CAM-B3LYP single point (20 atoms, 36 k-points, spin-polarised): 5.1 min on 16 vCPUs (Intel Xeon).", "The DFT code, double-range-separated hybrid single point with band energies (20 atoms, 36 k-points, bands at 8 k-points, spin-polarised): 4.8 min on 16 vCPUs (AMD EPYC).", "Together these used 2.6 vCPU-hours."]}}